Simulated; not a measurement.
{"formula": "Sr3BiAs", "space_group": "Pmmn", "property": "spin–orbit splittings at the band edges", "method": {"name": "r²SCAN with spin–orbit coupling", "program": "dft", "known_error": "In our tests on 11 semiconductors with no atom heavier than tellurium, r²SCAN's split-off energies were typically 5% under the measured ones (in Carrier and Wei, arXiv:cond-mat/0403409), while its gaps are usually too narrow, and its spin splittings have had only one test against measurement (Sakano et al., arXiv:1205.3005)."}, "notes": ["The bands, and so the gap, were made self-consistent with spin–orbit coupling, with no atom moved.", "The crystal has an inversion, which with time reversal keeps every level twofold, so no band's spins are split.", "Coordinates of k are in the reciprocal axes of the conventional cell.", "The remaining notes are on the crystal's structure and ground state.", "Without spin–orbit coupling, the gap in r²SCAN+rVV10 of a compound of Pb, Bi or Po can be far wider than the real one, as it is in PbTe and Bi₂Te₃.", "With spin–orbit coupling a gap in r²SCAN+rVV10 is usually too narrow, so it needn't be nearer the real one than the gap without."], "caution": "The crystal's structure or ground state is in some doubt; see the notes after the results.", "structure": {"origin_choice": 2, "cell": {"a": 4.816, "b": 7.645, "c": 9.748}, "sites": [["Sr", "2a", 0.25, 0.25, 0.0714], ["Sr", "4e", 0.25, 0.012, 0.6596], ["Bi", "2b", 0.25, 0.75, 0.1524], ["As", "2a", 0.25, 0.25, 0.3938]], "relaxed_in": "r²SCAN+rVV10", "starting_structure": "a guess, made by putting other elements into another crystal's structure, and relaxing or resizing it with learned potentials"}, "values": {"r²SCAN_gap_without_the_coupling_eV": 1.1, "r²SCAN_gap_with_the_coupling_eV": 0.81, "valence_top_at": "zone-boundary point k = (0, 0, 0.5)", "conduction_bottom_at": "Γ", "valence_spin_splitting_meV": 0, "valence_spin_splitting_coefficient_α_eV_Å": 0, "conduction_spin_splitting_meV": 0, "conduction_spin_splitting_coefficient_α_eV_Å": 0}, "ground_state": {"method": "r²SCAN+rVV10", "program": "dft", "energy_above_hull_meV_per_atom": 0, "magnetic_order": "none"}, "notes_on_the_results": {"notes": ["Without the coupling, the valence edge at the zone-boundary point k = (0, 0, 0.5) has three levels within 239 meV. With it, the second pair of levels there lies 335 meV lower than the first, and the third 686 meV lower. The closest fit to one threefold level has a split-off energy of 490 meV. That doesn't count as a value, since the fit misses one of the levels by 98 meV.", "Without the coupling, the conduction edge isn't a threefold level that lies clear of the other bands, so it gets no split-off energy.", "The remaining notes are on the crystal's structure and ground state.", "Learned potentials relaxed some other structures of this formula and put them higher, and DFT didn't calculate them, so one may still be lower."]}, "run_times": {"this_property": ["r²SCAN single point, 2 runs (10 atoms): 10 s (45 k-points) and 26 s (108 k-points) on 4 vCPUs (AMD EPYC).", "r²SCAN single point with band energies, 2 runs (10 atoms, 45 k-points): 13 s (bands at 15 k-points) and 21 s (bands at 55 k-points) on 4 vCPUs (AMD EPYC).", "r²SCAN+SOC single point with band energies (10 atoms, 45 k-points, with a search for the band edges over many further k-points): 13 s on 16 vCPUs (AMD EPYC).", "Together these used 8.1 vCPU-minutes."]}}